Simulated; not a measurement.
{"formula": "Sr2Ni4ZnSb3", "space_group": "P-4m2", "property": "relaxed structure and formation energy", "method": {"name": "r²SCAN", "program": "dft", "known_error": "On compounds other than oxides and halides in our tests, it missed measured formation enthalpies by 0.06 eV per atom and volumes by 1.6% on average. Its competing phases and elements may have used any of our builds. Put on one zero, their energies agreed within 0.13 meV per atom in nine of ten, but about one magnetic run in fifty ended in another state."}, "notes": ["A learned potential took the relaxation's first steps, and DFT finished it. No distortion of lower symmetry was looked for, except any that an order of spins or orbitals brings, so the crystal may be unstable against one.", "The values with spin–orbit coupling rest on a further run, with no atom moved. All the others leave it out.", "The hull is built from a list of measured and predicted phases of these elements, in the same method. Most of those were relaxed by a learned potential and then loosely by DFT, which in a few left the potential's cell as it was.", "In our tests the cohesive energies of 22 transition metals missed by 0.4 eV per atom on average, and a compound carries its elements' errors in proportion.", "The states at the Fermi level are averaged over about 0.1 eV.", "A label such as Ni1 counts that element's sites, in the structure's order.", "Our list of phases has no other structure of this formula, so none was compared."], "values": {"formation_energy_eV_per_atom": -0.535, "energy_above_hull_meV_per_atom": 38, "cohesive_energy_eV_per_atom": 3.67, "band_gap_eV": 0.0, "states_at_fermi_level_per_eV_per_atom": 0.53, "unenhanced_sommerfeld_coefficient_mJ_per_K2_per_mol_of_atoms": 1.24, "density_g_per_cm3": 7.09, "volume_Å3_per_atom": 19.69, "magnetic_order": "none", "formation_energy_with_spin_orbit_eV_per_atom": -0.533, "band_gap_with_spin_orbit_eV": 0.0, "states_at_fermi_level_with_spin_orbit_per_eV_per_atom": 0.53, "dimensions_of_bonding": 3, "is_polar": false, "nearest_neighbours_Å": {"Ni–Sb": 2.51, "Ni–Zn": 2.51, "Sr–Ni": 3.33}, "neighbours": {"Sr": "8 Ni (4 at 3.33 and 4 at 3.41 Å), 6 Sb (4 at 3.35 and 2 at 3.37 Å) and 2 Zn at 3.37 Å [1 more Sb at 3.79 Å]", "Ni1 and Ni2": "4 Sb at 2.56 Å, 4 Ni at 3.12 Å and 4 Sr at 3.33 Å", "Ni3": "2 Zn at 2.51 Å, 3 Sb (2 at 2.51 and 1 at 2.56 Å) and 4 Sr at 3.41 Å", "Zn": "4 Ni at 2.51 Å, 4 Sb at 3.12 Å and 4 Sr at 3.37 Å", "Sb1": "4 Ni at 2.51 Å, 4 Zn at 3.12 Å and 4 Sr at 3.37 Å", "Sb2": "5 Ni at 2.56 Å and 4 Sr at 3.35 Å [1 more Sr at 3.79 Å]"}, "lowest_mixture_of_other_formulas": [{"formula": "Sr5Sb4", "space_group": "Cmce", "share_of_atoms": 0.36, "formation_energy_eV_per_atom": -1.251, "structure_is_by_analogy": true}, {"formula": "NiSb", "space_group": "P6_3/mmc", "share_of_atoms": 0.28, "formation_energy_eV_per_atom": -0.255, "structure_is_from": "the Materials Project"}, {"formula": "NiZn", "space_group": "P4/mmm", "share_of_atoms": 0.2, "formation_energy_eV_per_atom": -0.254, "structure_is_from": "the Materials Project"}, {"formula": "Ni", "share_of_atoms": 0.16}], "energy_above_that_mixture_meV_per_atom": 38}, "structure": {"cell": {"a": 4.419, "c": 10.083}, "sites": [["Sr", "2g", 0, 0.5, 0.2474], ["Ni", "1a", 0, 0, 0], ["Ni", "1b", 0.5, 0.5, 0], ["Ni", "2g", 0, 0.5, 0.6177], ["Zn", "1c", 0.5, 0.5, 0.5], ["Sb", "1d", 0, 0, 0.5], ["Sb", "2g", 0, 0.5, 0.8715]], "relaxed_in": "r²SCAN", "before_relaxation": {"source": "a calculated one from the Alexandria database", "space_group": "P-4m2", "cell": {"a": 4.448, "c": 10.188}, "sites": [["Sr", "2g", 0, 0.5, 0.2471], ["Ni", "1a", 0, 0, 0], ["Ni", "1b", 0.5, 0.5, 0], ["Ni", "2g", 0, 0.5, 0.6193], ["Zn", "1c", 0.5, 0.5, 0.5], ["Sb", "1d", 0, 0, 0.5], ["Sb", "2g", 0, 0.5, 0.8713]]}}, "notes_on_the_results": {"notes": ["The formation energy is relative to fcc Sr (ferromagnetic in r²SCAN, unlike the real metal; the moments lower that metal by about 8 meV per Sr atom), ferromagnetic fcc Ni, hcp Zn and rhombohedral Sb.", "No lower state came from starting with parallel or opposed spins."]}, "run_times": {"relaxation_and_ground_state": ["The learned potential PET-OMat, first guess at the structure, which DFT may not use (10 atoms): 9 s on 4 vCPUs (Intel Xeon).", "r²SCAN single point, 9 runs (10 atoms): from 12 s (196 k-points, light settings) to 31 s (64 k-points, spin-polarised) on 4 vCPUs (AMD EPYC), summing to 3.5 min.", "r²SCAN single point, 3 runs (20 atoms, spin-polarised, light settings): from 24 s (96 k-points) to 45 s (128 k-points) on 16 vCPUs (AMD EPYC), summing to 98 s.", "r²SCAN relaxation (10 atoms, 196 k-points, 5 steps): 32 s on 4 vCPUs (AMD EPYC).", "r²SCAN single point with band energies (10 atoms, 256 k-points, bands at 115 k-points): 18 s on 16 vCPUs (AMD EPYC).", "r²SCAN single point with density of states (10 atoms, 147 k-points, 1,176-point k-mesh for the density of states): 17 s on 16 vCPUs (AMD EPYC).", "r²SCAN+SOC single point with density of states (10 atoms, 147 k-points, 1,176-point k-mesh for the density of states): 45 s on 16 vCPUs (AMD EPYC).", "Together these used 64 vCPU-minutes."]}}